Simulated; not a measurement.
{"formula": "Ba2PtGe", "space_group": "P2_1/m", "property": "electric field gradients and quadrupole couplings", "method": {"name": "r²SCAN", "program": "dft", "known_error": "These runs use's own PAW data, which differ from the ground state's."}, "notes": ["The gradients are for atoms at rest. Vzz is the tensor's principal value of largest size. A coupling is the size of eQVzz/h, for the isotope's tabulated quadrupole moment Q (Stone, IAEA, INDC(NDS)-0833, 2021). A site's number counts its element's sites in the structure's order.", "Spin–orbit coupling is left out, which can move the gradients at and beside Pt. In our tests it moved some heavy elements' by next to nothing, and Bi's in Bi₂Se₃ by over half.", "We haven't compared a gradient at Pt with measurement, so the known error doesn't cover it."], "caution": "Some of these results are doubtful; see the notes after them.", "structure": {"cell": {"a": 5.972, "b": 4.704, "c": 9.221, "beta": 100.87}, "sites": [["Ba", "2e", 0.2205, 0.25, 0.4365], ["Ba", "2e", 0.7244, 0.25, 0.9185], ["Pt", "2e", 0.1769, 0.25, 0.7748], ["Ge", "2e", 0.6894, 0.25, 0.2668]], "relaxed_in": "r²SCAN", "starting_structure": "a guess, made by putting other elements into a known structure and scaling its cell"}, "values": {"sites": {"Ba1": {"Vzz_1e21_V_per_m2": -7.38, "asymmetry": 0.74, "isotope": "137Ba", "quadrupole_coupling_size_MHz": 42.1, "highest_NQR_line_MHz": 22.9}, "Ba2": {"Vzz_1e21_V_per_m2": 4.28, "asymmetry": 0.91, "isotope": "137Ba", "quadrupole_coupling_size_MHz": 24.4, "highest_NQR_line_MHz": 13.8}, "Pt": {"Vzz_1e21_V_per_m2": -47.8, "asymmetry": 0.11, "Vzz_axis": "along b"}, "Ge": {"Vzz_1e21_V_per_m2": 2.63, "asymmetry": 0.08, "isotope": "73Ge", "quadrupole_coupling_size_MHz": 12.4, "highest_NQR_line_MHz": 2.07}}}, "ground_state": {"method": "r²SCAN", "program": "dft", "energy_above_hull_meV_per_atom": 46, "magnetic_order": "none"}, "notes_on_the_results": {"notes": ["By Löwdin's projections in the DFT code, Pt's d orbitals hold 9.11 electrons, and dxy + dx²−y² − (dxz + dyz)/2 − dz² is +0.15, with z along the axis of Vzz. These counts move charge from anions to cations, so they compare only between sites with like neighbours, and to about 0.03 electron. A positive imbalance makes Vzz more positive, but uneven p orbitals, which aren't counted, often outweigh it.", "The gradient at Pt is what is left of large parts that cancel.", "At Ba1, Ba2 and Ge, a coarser mesh of k-points may change the gradient by up to a quarter, or by 0.04 × 10²¹ V/m² where it is small.", "Where the asymmetry is near 1, Vzz's sign and axis say little."]}, "run_times": {"this_property": ["r²SCAN single point with electric field gradients (8 atoms, 1,620 k-points): 55 s on 16 vCPUs (Intel Xeon).", "r²SCAN single point with electric field gradients on a coarser k-mesh as a check (8 atoms, 756 k-points): 71 s on 4 vCPUs (Intel Xeon).", "r²SCAN single point (8 atoms, 378 k-points): 10 s on 16 vCPUs (AMD EPYC).", "Together these used 22 vCPU-minutes."]}}